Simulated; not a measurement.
{"film": "amorphous Ga–Zn oxide (Ga:Zn = 5:1)", "atoms_in_a_cell": {"Ga": 60, "Zn": 12, "O": 102}, "method": "Plane-wave PAW calculations in our DFT code, on periodic amorphous cells of about 72 metal atoms, which a learned potential quenched and r²SCAN relaxed. The other methods are single points there, and the nuclei are at rest. DD-PBE0 has 1/ε∞ of exact exchange, and HISS is a double range-separated hybrid. DD-RSH-CAM has Thomas and Fermi's range here, counting the d shells, which isn't fitted to ε(q) as the published method's is. In the gaps that share is 0.309 and that range 1.29 Å⁻¹, while for ε∞ DD-PBE0's share is 1.11 over r²SCAN's ε∞ of the cell. The structures are from the one k-point (¼, ¼, ¼), and the levels and masses from a 2×2×2 mesh that includes Γ. Permittivities are by perturbation theory, with the field on a shifted 2×2×2 mesh. The middle of the smooth cutoff is at 540 eV, or 510 in the hybrids and 570 in TASK, and the ageing's trials were at 330.", "film's_making": "The film is modelled by 8 cubic, periodic and stoichiometric cells of 174 atoms, with no surface and no hydrogen of their own. A learned potential cooled each from a melt, at 10 K/ps from 1,900 to 700 K, at no pressure. r²SCAN relaxed the cells to zero pressure, though a cube keeps a shear stress of about 1 GPa, and aged them: it put a vacancy (neutral, and +2) or a proton at each O, or a hydride beside each metal atom, relaxed, undid that and relaxed again, and kept any form that was over 0.04 eV lower with no O–O or metal–metal bond. A wider search can still find lower ones. A sputtered or ALD film isn't made so, and its structure may differ.", "definitions": "The gap is from the highest filled level to the lowest empty one. The former is a localised tail state, so it isn't a Tauc gap. An edge's zero is the electrostatic potential within 0.5 Å of the O nuclei, less the free atom's, as a mean. It depends on the PAW datasets, so only changes between films in one method mean anything. Those aren't band offsets, since the zero moves with O's neighbours, as a core level does. The mass is the mean of three at the conduction band's minimum, with no carriers. The ions' part is harmonic and at fixed strain, and one soft mode can raise it greatly, so a film's is its cells' median. A metal atom is bonded to each O within 2.65 Å for In, 2.4 for Ga and 2.5 for Zn. The number of atoms that a state is spread over is the inverse of the sum of their shares' squares. Bragg strength is the mean of the three largest |⟨exp(ik·r)⟩|², and crystal-like atoms are counted by Steinhardt's q₆, each for the more ordered of the cations and the anions. A cell that passed 0.35 or 25% was dropped.", "known_errors": "In one cell of InGaZnO₄, Γ alone gave gaps within 0.05 eV (1.1%) of this mesh's in r²SCAN, TASK, HSE06, PBE0, DD-RSH-CAM and G₀W₀, and finer meshes raised r²SCAN's ε∞ by 0.4%. G₀W₀'s gap there, at Γ, was 21% wider from HSE06 than from r²SCAN. Before any ageing, eight cells of InGaZnO₄ that were three times as large had mean gaps at Γ 11 ± 4% narrower in r²SCAN and 7 ± 2% in HSE06 than eight of this size (with standard errors). So the gap isn't converged in size, probably since a larger cell holds a deeper tail state. In r²SCAN those cells were 1.3 ± 0.8% denser, and their mean bonds 0.1 to 0.2% longer. For ten cells drawn at random across the films, r²SCAN in VASP (at 600 eV, with its own PAW datasets) gave gaps at Γ 1.2 to 2.7% narrower than our DFT code's, and pressures of 0.8 to 1.1 GPa, which our DFT code's stiffnesses turn into 0.8 to 1.2% more volume. With harder datasets, at 750 eV and Γ alone, one of them had −0.6 GPa.", "lab_check": "Against measured films, r²SCAN's densities of InGaZnO₄, In₂O₃ and Ga₂O₃ were 2.3% off and the peaks of six bond lengths 0.9% (root mean squares), within our bars of 5 and 2%. Ten measured gaps, of eight compositions from In:Ga:Zn 1:0:1 to Ga₂O₃, were compared with the nearest of ours. On average HSE06's were 21% too narrow, which misses our bar of 15%, r²SCAN's 56%, TASK's 25% and those of G₀W₀ on r²SCAN 6%, while HISS's were 8% too wide, DD-PBE0's 9% and DD-RSH-CAM's 34%. A measured gap is an extrapolated onset, which leaves out the tail states that set these. HSE06's changes with composition were off by 18% of the measured changes (0.14 eV), within our bar of 50%. With no bar set, for InGaZnO₄ and Ga₂O₃ the root of DD-PBE0's ε∞ was 3 to 5% under the refractive index at 620 to 980 nm, and that ε∞ with the ions' part was 1 and 10% over the static permittivity. The masses and edges weren't checked.", "cell": 4, "structure_in_r²SCAN": {"cube's_side_Å": 12.7802, "positions_Å": ["Ga 3.219 0.342 6.499", "Ga 9.283 10.736 0.241", "Ga 12.200 4.982 5.608", "Ga 7.607 2.979 1.999", "Ga 1.522 1.268 12.216", "Ga 12.528 10.762 8.235", "Ga 2.067 6.378 5.460", "Ga 6.735 1.464 9.936", "Ga 6.927 9.217 10.940", "Ga 7.124 2.930 7.013", "Ga 11.383 12.425 11.640", "Ga 0.507 8.015 0.435", "Ga 8.576 0.288 5.329", "Ga 9.580 10.273 9.994", "Ga 1.228 11.347 0.691", "Ga 0.222 2.928 3.900", "Ga 10.800 10.754 4.157", "Ga 1.425 2.181 7.859", "Ga 11.454 2.264 10.126", "Ga 6.631 8.515 8.082", "Ga 5.079 8.511 0.409", "Ga 9.850 4.680 11.908", "Ga 11.021 2.646 6.814", "Ga 4.005 12.702 0.865", "Ga 3.118 6.161 2.040", "Ga 1.557 3.984 10.045", "Ga 3.867 4.572 7.672", "Ga 3.485 5.011 12.017", "Ga 2.058 12.194 9.598", "Ga 8.984 8.507 5.359", "Ga 1.237 7.111 10.090", "Ga 7.956 10.923 7.488", "Ga 1.773 8.543 7.648", "Ga 4.116 7.443 10.064", "Ga 8.305 5.799 3.437", "Ga 5.605 11.848 5.471", "Ga 4.220 10.464 3.126", "Ga 11.375 5.505 2.223", "Ga 9.062 1.599 12.155", "Ga 5.670 1.933 4.454", "Ga 3.849 10.405 11.354", "Ga 4.469 8.551 5.717", "Ga 0.034 0.174 5.864", "Ga 5.087 11.551 8.807", "Ga 6.738 4.129 11.630", "Ga 6.737 0.081 2.138", "Ga 1.704 8.311 3.140", "Ga 12.294 0.044 2.838", "Ga 9.671 0.277 1.976", "Ga 5.074 5.314 4.498", "Ga 7.913 5.698 6.266", "Ga 11.588 5.248 8.994", "Ga 6.239 5.502 8.736", "Ga 10.470 8.176 2.164", "Ga 11.798 2.829 0.840", "Ga 5.749 5.526 1.301", "Ga 11.255 8.054 8.059", "Ga 2.824 3.294 4.999", "Ga 10.380 0.267 8.199", "Ga 11.893 7.669 4.923", "Zn 7.911 10.663 3.500", "Zn 9.877 2.695 3.909", "Zn 8.818 6.847 10.086", "Zn 8.282 7.330 0.594", "Zn 2.279 3.054 1.502", "Zn 1.261 10.424 5.055", "Zn 4.062 1.875 10.775", "Zn 12.575 9.770 11.111", "Zn 8.877 3.643 9.134", "Zn 6.816 12.050 11.797", "Zn 2.480 0.369 3.567", "Zn 6.196 8.085 3.201", "O 11.858 12.187 7.355", "O 2.063 0.405 8.074", "O 5.776 2.727 10.895", "O 2.607 8.174 9.239", "O 4.553 6.976 1.195", "O 10.924 2.032 11.946", "O 10.518 8.904 3.867", "O 1.010 10.094 7.058", "O 8.240 11.657 1.755", "O 10.626 4.192 10.207", "O 6.601 10.494 8.714", "O 6.599 12.062 3.797", "O 0.265 7.738 8.481", "O 8.239 10.627 11.493", "O 7.474 5.059 9.994", "O 2.260 6.587 3.651", "O 2.666 8.038 6.101", "O 0.652 11.029 9.837", "O 5.300 5.291 12.113", "O 8.085 9.171 6.905", "O 4.531 0.584 5.015", "O 9.246 11.211 4.976", "O 4.511 11.919 7.094", "O 3.889 8.633 11.746", "O 0.323 12.587 12.344", "O 5.284 9.479 2.006", "O 11.598 6.004 4.100", "O 10.776 8.286 6.295", "O 11.653 4.443 7.341", "O 11.133 9.685 8.906", "O 0.725 2.698 0.189", "O 0.243 7.907 11.409", "O 7.155 6.679 7.639", "O 3.936 12.212 2.620", "O 7.778 8.869 3.977", "O 9.107 6.328 11.916", "O 10.407 2.223 8.565", "O 0.417 5.411 9.911", "O 2.488 0.758 10.766", "O 8.732 3.981 3.055", "O 3.420 5.182 5.941", "O 8.513 4.191 7.128", "O 10.837 10.599 11.405", "O 0.335 8.791 4.203", "O 1.159 12.361 2.208", "O 6.305 1.848 2.716", "O 11.253 1.416 1.935", "O 2.605 4.840 0.863", "O 2.008 7.741 1.415", "O 4.455 5.874 8.887", "O 5.802 12.732 0.558", "O 9.112 0.973 3.678", "O 2.541 9.875 3.533", "O 4.912 10.192 4.845", "O 1.873 12.443 5.367", "O 0.290 9.863 0.379", "O 8.447 8.740 9.802", "O 9.475 9.053 0.943", "O 6.883 4.125 0.804", "O 8.466 1.591 1.136", "O 9.678 6.476 2.256", "O 0.439 2.556 9.623", "O 4.995 8.722 7.380", "O 1.073 4.122 5.062", "O 9.965 12.522 0.064", "O 6.895 5.152 4.791", "O 5.011 7.247 4.534", "O 11.264 0.344 9.963", "O 2.897 3.483 11.158", "O 4.662 3.419 4.752", "O 0.345 6.573 6.061", "O 3.051 1.436 0.552", "O 9.885 1.028 6.460", "O 7.090 6.580 2.181", "O 2.778 2.177 6.448", "O 5.673 4.023 7.583", "O 12.577 1.188 4.247", "O 7.661 2.147 8.574", "O 12.361 11.476 4.707", "O 4.577 5.034 2.725", "O 2.148 2.404 3.391", "O 3.004 11.332 12.768", "O 10.419 6.664 8.912", "O 9.220 11.618 8.648", "O 7.185 1.925 5.513", "O 6.787 8.281 12.549", "O 2.363 3.794 8.374", "O 5.659 10.611 11.323", "O 2.785 6.316 10.944", "O 5.919 7.960 9.833", "O 5.287 0.381 9.717", "O 12.384 3.882 2.458", "O 12.734 1.838 6.813", "O 3.485 11.004 9.657", "O 7.934 0.659 11.066", "O 8.536 3.359 11.621", "O 10.900 11.632 2.502", "O 12.007 7.265 1.559", "O 11.196 3.385 5.061", "O 8.953 6.628 5.079", "O 7.241 12.177 6.383", "O 10.914 4.470 0.587"], "greatest_shear_stress_from_being_held_cubic_GPa": 1.5}, "network_in_r²SCAN": {"percent_of_atoms_by_their_number_of_bonds": {"Ga": {"4": 52, "5": 47, "6": 2}, "Zn": {"3": 8, "4": 67, "5": 25}, "O": {"2": 1, "3": 84, "4": 15}}, "bonds'_quartiles_Å": {"Ga–O": [1.841, 1.881, 1.938], "Zn–O": [1.944, 2.018, 2.065]}, "percent_of_linked_polyhedra_that_share": {"a corner": 87, "an edge": 13, "a face": 0}, "radius_of_a_cell's_widest_void_to_the_nuclei_Å": 2.5, "Bragg_strength": 0.14, "percent_of_crystal-like_atoms": 1, "mean_Bader_charges_e": {"Ga": 1.97, "Zn": 1.35, "O": -1.32}}, "edge_states_in_HSE06": {"highest_filled": {"atoms_that_it_is_spread_over": 2, "percent_on": {"Ga": 5, "Zn": 0, "O": 95}}, "lowest_empty": {"atoms_that_it_is_spread_over": 164, "percent_on": {"Ga": 39, "Zn": 9, "O": 52}}}, "warnings_on_these_values": ["permittivities: soft_polar_mode"], "values": {"gap, in eV": {"r²SCAN": 2.16, "TASK": 3.37, "HSE06": 3.33, "HISS": 4.38, "DD-PBE0": 4.65, "DD-RSH-CAM": 5.41, "G₀W₀ on r²SCAN": 4.04}, "valence edge against a reference at the O atoms, in eV": {"r²SCAN": -10.1, "TASK": -10.64, "HSE06": -10.9, "HISS": -11.99, "DD-PBE0": -11.76, "DD-RSH-CAM": -12.5}, "conduction edge against a reference at the O atoms, in eV": {"r²SCAN": -7.93, "TASK": -7.27, "HSE06": -7.57, "HISS": -7.6, "DD-PBE0": -7.11, "DD-RSH-CAM": -7.09}, "electron's effective mass, in m₀": {"r²SCAN": 0.277, "TASK": 0.326, "HSE06": 0.294}, "optical permittivity ε∞": {"r²SCAN": 3.58, "DD-PBE0": 3.26}, "ions' part of the static permittivity": {"r²SCAN": 8.0}, "density, in g/cm³": {"r²SCAN": 5.25}, "mean Ga–O bond, in Å": {"r²SCAN": 1.902}, "mean Zn–O bond, in Å": {"r²SCAN": 2.022}, "mean number of bonds of Ga": {"r²SCAN": 4.5}, "mean number of bonds of Zn": {"r²SCAN": 4.17}, "mean number of bonds of O": {"r²SCAN": 3.14}}, "ageing_in_r²SCAN": {"trials": 378, "of_which_lowered_the_cell": 0, "lower_forms_taken": 0, "each_cell's_fall_in_energy_eV": [0.0], "like_trials_afterwards_at_random_sites": 24, "falls_of_over_0.04_eV_in_those": []}, "note_on_the_runs": "A run of the ageing, or of its test, holds dozens to hundreds of relaxations, of which only the longest gives the steps and atoms below. A figure in a warning there is one run's.", "run_times": ["anneals by molecular dynamics, and relaxations with a learned potential, and not DFT, 7 runs (174 atoms): 143 to 1,041 s each on one shared H100.", "r²SCAN relaxation of the atoms and the volume, in our DFT code (174 atoms): 43 s on 16 vCPUs (AMD EPYC).", "r²SCAN relaxations that age the cell, in our DFT code (173 atoms): 1,172 s on one H200.", "permittivities by perturbation theory, in r²SCAN and then DD-PBE0, in our DFT code (174 atoms): 175 s on one H200.", "single points in r²SCAN, TASK, HSE06, HISS, DD-PBE0, DD-RSH-CAM, with the search for lower states, in our DFT code (174 atoms): 182 s on one H200.", "G₀W₀ on r²SCAN, in our DFT code (174 atoms): 34 s on one H200.", "effective masses by perturbation theory, in r²SCAN, TASK and HSE06, in our DFT code (174 atoms): 21 s on one H200.", "r²SCAN relaxations that test the cell's ageing, in our DFT code (173 atoms): 85 s on one H200."]}